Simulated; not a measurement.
{"formula": "ScPt2In", "space_group": "Fm-3m", "property": "orbital make-up of the electronic states", "method": {"name": "r²SCAN, with Löwdin's projections of the states", "program": "our DFT code", "known_error": "In our tests on 61 crystals, our DFT code and VASP agreed within 0.05 eV on a centre and 1 point on a share nine times in ten, but another choice of orbitals often changes a share by 10 to 60% of itself, and typically moves a centre by 0.1 eV, or by 0.3 for an early metal's d and 0.7 for a metal's p."}, "notes": ["Our DFT code projects the states on free atoms' orbitals, made orthogonal by Löwdin's method, and our own script averages over energy, so counts and shares are approximate.", "A shell's centre is the mean energy of the middle 80% of its filled states, over all its element's atoms, and its marks are the means around their 10% and 90% points. Its count includes its share of the bonds, so a formally empty shell has one too.", "Energies are from the Fermi level, and states are counted down to −12 eV, or −17 for Sc 3d, In 5s and In 5p. A shell may have gaps between its marks, so its centre is a mean and needn't be a level. Weight in a distant band can pull a mark far out, and the centre too.", "Densities of states are of both spins, and are converged to about 5%, except beside narrow peaks and in dips. Those at the Fermi level are averaged over about 0.1 eV, so beside a steep edge they take in its tail.", "The rest of the states lies in shells that aren't named, such as most elements' outer s, or in no orbital, as between the atoms. Most metals' empty p shells aren't projected on, so their neighbours' counts and shares take in part of that weight.", "The d shell of Sc is wide enough to take in part of the neighbours' states, so its weight in the filled states and at the Fermi level can be too high.", "These states are calculated without spin–orbit coupling, which would split In 5p and Pt 5d.", "The remaining notes are on the crystal's structure and ground state.", "A real form can lie above another if it is made at high pressure or temperature. DFT can also misrank two forms, as r²SCAN puts rutile above anatase, and hcp Co above bcc."], "structure": {"cell": {"a": 6.547}, "sites": [["Sc", "4a", 0, 0, 0], ["Pt", "8c", 0.25, 0.25, 0.25], ["In", "4b", 0.5, 0.5, 0.5]], "relaxed_in": "r²SCAN", "starting_structure": "a calculated one from the Materials Project"}, "values": {"filled_shells": {"Sc 3d": {"electrons_per_atom": 1.8, "centre_eV": -3.04, "lower_mark_eV": -5.9, "upper_mark_eV": -0.4}, "Pt 5d": {"electrons_per_atom": 9.1, "centre_eV": -3.48, "lower_mark_eV": -5.0, "upper_mark_eV": -1.9}, "In 5s": {"electrons_per_atom": 1.2, "centre_eV": -6.74, "lower_mark_eV": -8.7, "upper_mark_eV": -1.6}, "In 5p": {"electrons_per_atom": 2.4, "centre_eV": -3.91, "lower_mark_eV": -6.4, "upper_mark_eV": -0.7}}, "states_at_the_fermi_level_per_eV_per_atom": 0.43, "mean_states_per_eV_per_atom_in_ranges_from_the_fermi_level": {"−1.5 to 0 eV": 0.42, "−0.3 to 0 eV": 0.43, "0 to 0.3 eV": 0.44, "0 to 1.5 eV": 0.44}, "shares_at_the_fermi_level_percent": {"Pt 5d": 33, "Sc 3d": 29, "In 5p": 20, "In 5s": 5, "the rest": 13}, "states_at_the_fermi_level_per_eV_per_atom_of_its_element": {"Sc 3d": 0.49, "Pt 5d": 0.29, "In 5s": 0.08, "In 5p": 0.34}}, "ground_state": {"method": "r²SCAN", "program": "our DFT code", "energy_above_hull_meV_per_atom": 12, "magnetic_order": "none"}, "notes_on_the_results": {"notes": ["Within 1.5 eV of the Fermi level the density of states, per eV and atom and averaged over about 0.1 eV, is highest (0.81) at −0.80 eV. It stays above half of that from −0.93 to +1.18 eV. Within 1.5 eV of the Fermi level it is lowest (0.13) at −1.10 eV.", "The remaining notes are on the crystal's structure and ground state.", "The crystal lies 12 meV per atom above another structure of this formula, one from our own calculations in space group Pmma."]}, "run_times": {"this_property": ["Our DFT code, r²SCAN single point with density of states (4 atoms, 9×9×9 k-mesh, 17×17×17 k-mesh for the density of states): 15 s on 4 vCPUs (AMD EPYC)."]}}